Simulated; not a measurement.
{"formula": "K3NaNp3Se8", "space_group": "R-3m", "property": "magnetic ground state among collinear orders", "method": {"name": "r²SCAN+rVV10", "program": "dft", "known_error": "On compounds of Ce, Yb and the actinides in our tests, it told rightly whether a magnet has a net moment or is an antiferromagnet in 29 of 41, and gave moments to 30 of 43 that have no magnetic order."}, "notes": ["The moments are spins alone, and a site's is that within a sphere whose radius is about 0.4 of its atom's shortest bond.", "A label such as Se2 counts that element's sites, in the structure's order.", "The values with spin–orbit coupling rest on a further run, with no atom moved and the spins started along c. All the others leave it out. A small change in an actinide's spin doesn't show that the coupling matters little.", "A partly filled 5f shell has several states in r²SCAN, and a calculation can end in one that is up to 0.1 eV per atom above the lowest, with another gap and another ranking of the magnetic orders.", "The moments on neptunium are the spins alone, without the orbital moment, which opposes the spin and is usually as large or larger. The real moments on neptunium, and their order, may be quite different, or they may vanish.", "The fillings of the 5f orbitals in these states weren't compared, so some of the difference between them may not be a coupling of the spins.", "r²SCAN puts the filled 5f levels of neptunium too high and the empty ones too low, so the real gap may be much wider than r²SCAN's."], "caution": "Some of these results are doubtful; see the notes after them.", "values": {"magnetic_order": "ferrimagnetic", "kind_of_order_is_decided_in_this_method": true, "net_moment_μB_per_formula_unit": 3.0, "magnetisation_T": 0.076, "site_moments_μB": {"Np": [3.05, -3.04], "Se2": [0.0, -0.09]}, "with_spin_orbit": {"sizes_of_spin_moments_μB": {"Np": 2.88}, "net_spin_moment_μB_per_formula_unit": 2.88}, "without_it_on_the_same_k_points": {"sizes_of_spin_moments_μB": {"Np": 3.05}, "net_spin_moment_μB_per_formula_unit": 3.0}, "list_of_orders": [{"order": "the ground state's order (spins opposed in 2/3 of the Np–Np pairs at 4.20 Å, 2/3 at 7.27 Å and 2/3 at 7.88 Å)", "energy_meV_per_magnetic_atom": -47}, {"order": "spins opposed in 2/3 of the Np–Np pairs at 4.20 Å, 1/3 at 7.27 Å and 1/3 at 7.88 Å", "energy_meV_per_magnetic_atom": -28}, {"order": "spins opposed in none of the Np–Np pairs at 4.20 Å, none at 7.27 Å and all at 7.88 Å", "energy_meV_per_magnetic_atom": -0.2}, {"order": "parallel spins", "energy_meV_per_magnetic_atom": 0}]}, "structure": {"cell": {"a": 8.398, "c": 22.497}, "sites": [["K", "9d", 0.5, 0, 0.5], ["Na", "3a", 0, 0, 0], ["Np", "9e", 0.5, 0, 0], ["Se", "6c", 0, 0, 0.2624], ["Se", "18h", 0.1565, 0.8435, 0.5986]], "relaxed_in": "r²SCAN+rVV10", "starting_structure": "a calculated one from the Alexandria database"}, "ground_state": {"method": "r²SCAN+rVV10", "program": "dft", "energy_above_hull_meV_per_atom": 53}, "notes_on_the_results": {"notes": ["By their coarse meshes of k-points, the list's energies can be several meV off.", "Spins are opposed in 2/3 of the Np–Np pairs at 4.20 Å.", "This is the lowest state found from four collinear starts. The list's distances and energies, per Np, are from rougher runs with fewer k-points, on the structure relaxed from parallel spins. With the two compared states relaxed and with the full k-points, this state lies 21 meV per Np below parallel spins.", "In its magnetic order, a distortion strains the crystal by up to 0.2%, which is averaged out in the structure that is given."]}}